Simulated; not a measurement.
{"formula": "Mg4Ta2O9", "space_group": "P-3c1", "property": "the electronic and static permittivities, Born charges and optical vibrations at Γ", "method": {"name": "the dielectric response, starting from the crystal as relaxed in PBEsol", "program": "our DFT code", "run_in": "PBEsol", "as_run": ["Our DFT code calculated the response to a field and the vibrations at Γ by perturbation theory in PBEsol, for the relaxed crystal. The k-mesh may be coarse for the vibrations. It wasn't refined further, since a small error in their forces would change the static permittivity by under 4%."], "by_quantity": ["birefringence: PBEsol, of the electrons alone, at long wavelengths; in size", "refractive index: PBEsol, of the electrons alone, at long wavelengths"], "in_general": "Perturbation theory gives the electronic permittivity and, except in most magnets, the Born charges. Where it can't take the ground state's functional, another stands in. Harmonic vibrations give the ions' part. Against measurements, r²SCAN's electronic permittivity was typically 5% off (HSE06's 2%), at worst 31% high or 66% low, and the top frequency 3%. Across 120 crystals, r²SCAN's static permittivity was typically 4% off below 20, and 21% above. Our DFT code gives the electrons' response and force constants. A repeat uses VASP. Our own scripts take slopes where runs give only forces or Berry phases, impose symmetry and sum rules, find the modes, and apply Gonze and Lee's formulas."}, "caution": "Some of these results are doubtful; see the notes after them.", "structure": {"cell": {"a": 5.161, "c": 14.015}, "sites": [["Mg", "4d", "1/3", "2/3", 0.0166], ["Mg", "4d", "1/3", "2/3", 0.3092], ["Ta", "4c", 0, 0, 0.1427], ["O", "6f", 0.2878, 0, 0.25], ["O", "12g", 0.0294, 0.3469, 0.9153]], "relaxed_in": "PBEsol", "starting_structure": "a measured one from the Crystallography Open Database"}, "values": {"electronic_permittivity": 3.86, "static_permittivity": 12.5, "refractive_index": 1.965, "birefringence": 0.021, "lowest_optical_vibration_at_Γ_in_cm⁻¹": 74, "highest_vibration_at_Γ_without_the_longitudinal_shift_in_cm⁻¹": 801, "highest_vibration_at_Γ_with_the_longitudinal_shift_in_cm⁻¹": 801}, "notes_on_the_results": {"notes": ["Our DFT code calculated the response to a field and the vibrations at Γ by perturbation theory in PBEsol, for the relaxed crystal. The k-mesh may be coarse for the vibrations. It wasn't refined further, since a small error in their forces would change the static permittivity by under 4%.", "Electronic permittivity ε∞, with the ions held: 3.89 in the plane of a and b and 3.81 along c, with a mean of 3.86. Well below the gap and above the vibrations, the mean gives a refractive index of 1.965, and the birefringence is 0.021, with the lower index for a field along c.", "Born charges in e, as means over directions: Mg1 +2.48, Mg2 +2.08 (principal values +1.56, +2.35 and +2.35), Ta +5.12, O1 −2.14 (principal values −2.68, −2.37 and −1.36), O2 −2.16 (principal values −3.56, −1.61 and −1.31).", "Static permittivity, with the ions free and the cell held: 12.0 in the plane of a and b and 13.5 along c, with a mean of 12.5. Of the 8.65 that the ions add to the mean, 1.78 comes from the vibration at 283 cm⁻¹ (kinetic energy 77% O and 17% Mg), 1.30 from that at 289 cm⁻¹ (60% O and 40% Mg) and 0.83 from that at 403 cm⁻¹ (76% O and 22% Mg). The polar vibrations' mean frequency, weighted by what each adds and taken over inverse squares, is 336 cm⁻¹. That leaves out those under 189 cm⁻¹, which together add only 0.10.", "Optical vibrations at Γ, without the longitudinal shift, run from 74 to 801 cm⁻¹, and number 87. The lowest one's kinetic energy is 71% Ta, 16% O and 13% Mg, and the highest one's 97% O. With the field that a long polar wave brings, the polar vibrations reach 792 cm⁻¹ at most, so the highest frequency is still the 801 of one that isn't polar."]}, "run_times": {"this_calculation": ["Our DFT code, PBEsol DFPT Γ-point phonons, permittivity and Born charges with their ground state (30 atoms, 36 k-points, 36-point k-mesh for the field's response in a reduced basis): 2.9 min on 16 vCPUs (AMD EPYC)."]}}